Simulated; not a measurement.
{"formula": "AgP15", "space_group": "P-1", "property": "Bader charges", "method": {"name": "r²SCAN+rVV10, with Bader's analysis of the density", "program": "our DFT code", "known_error": "In our tests on over 100 crystals, our DFT code's and VASP's mean charges of an element differed by 0.01 e in the median, and by about 0.3 e at most, in perchlorates, where our DFT code's match a calculation with all the electrons."}, "notes": ["Sites are numbered by element in the order of the structure's list, and are given only where an element's atoms differ by 0.05 e or more.", "A Bader charge is not an oxidation state: in a salt it's usually smaller, and in an alloy it also counts how the atoms share the space.", "Our own script averages the atoms' charges, and gives any maximum of the density on a bond between two like atoms of a non-metal or metalloid to those atoms.", "The remaining notes are on the crystal's structure and ground state.", "The gap in r²SCAN+rVV10 is typically 20 to 30% too narrow, by our tests."], "values": {"mean_charges_e": {"Ag": 0.26, "P": -0.02}, "charges_of_unlike_sites_e": {"P1": -0.05, "P2": -0.01, "P3": 0.02, "P4": -0.06, "P5": 0.01, "P6": -0.03, "P7": 0.02, "P8": 0.0, "P9": -0.03, "P10": -0.01, "P11": -0.13, "P12": 0.02, "P13": 0.01, "P14": -0.01, "P15": -0.02}, "mean_basin_volumes_Å3": {"Ag": 22.0, "P": 20.2}}, "structure": {"cell": {"a": 6.986, "b": 8.995, "c": 11.19, "alpha": 100.17, "beta": 99.12, "gamma": 106.04}, "sites": [["Ag", "2i", 0.1678, 0.2754, 0.5006], ["P", "2i", 0.0398, 0.8372, 0.3475], ["P", "2i", 0.0568, 0.4525, 0.2275], ["P", "2i", 0.1099, 0.2362, 0.8538], ["P", "2i", 0.1206, 0.6519, 0.6434], ["P", "2i", 0.1682, 0.8271, 0.0722], ["P", "2i", 0.1813, 0.4949, 0.9027], ["P", "2i", 0.1966, 0.0773, 0.1479], ["P", "2i", 0.2446, 0.6856, 0.3464], ["P", "2i", 0.2684, 0.0797, 0.3506], ["P", "2i", 0.2797, 0.8825, 0.7758], ["P", "2i", 0.3667, 0.5488, 0.6286], ["P", "2i", 0.4111, 0.7758, 0.21], ["P", "2i", 0.459, 0.5674, 0.8262], ["P", "2i", 0.449, 0.9979, 0.651], ["P", "2i", 0.4857, 0.177, 0.095]], "relaxed_in": "r²SCAN+rVV10", "starting_structure": "a calculated one from the Materials Project"}, "ground_state": {"method": "r²SCAN+rVV10", "program": "our DFT code", "energy_above_hull_meV_per_atom": 6, "magnetic_order": "none"}, "run_times": {"this_property": ["Our DFT code, r²SCAN+rVV10 single point with Bader charges (32 atoms, 72 k-points): 24 s on 16 vCPUs (AMD EPYC)."]}}